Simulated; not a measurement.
{"step": "Co(CH3C(O)CHC(CH2)O)(acac)* → Co(acac)* + CH3C(O)CHC(CH2)O*", "abbreviations": {"acac": "acetylacetonate, C5H7O2"}, "face": "CoSi₂(111)", "about": "Part of a network of reactions for the thermal atomic layer deposition of CoSi2 on itself. The slab was cut from the crystal at rev-vdW-DF2's lattice (a = 5.349 Å), and is 10.7 Å thick, with its lowest 50% of atoms held and Si outermost. In rev-vdW-DF2 it had the lowest surface energy of 18 endings of 9 low-index faces that aren't polar, each in its smallest cell, at chemical potentials midway between those of the film's equilibria with its two neighbouring solids. In rev-vdW-DF2's tests of this slab with Cl, CO and an adatom, a finer k-mesh than the energies' moved an energy of adsorption by up to 0.02 eV (1.6%), a wider cell (where the site was the same) by 0.01 eV (1.2%), and more held layers by 0.09 eV (7.5%), where the percentages are of those energies' mean size.", "method": "Plane-wave PAW DFT in our DFT code. rev-vdW-DF2 made the structures and vibrations, from starts that learned potentials proposed, and r²SCAN+rVV10, optB88-vdW and RPBE are single points on those structures. optB88-vdW is close kin to rev-vdW-DF2, so their agreement shows little, and RPBE has no dispersion, so it binds large fragments too weakly. A star marks what is adsorbed. Each fragment is alone in its cell on a clean face, where a film that grows is crowded and rough. Energies are electronic, with no zero-point energy unless they say so. The slab is Co48Si96, with its lowest 72 atoms held, in a cell of 1.49 nm² by 30 Å, with a dipole correction. Its k-mesh is 2×2 shifted for structures and 3×3 shifted for energies, which are extrapolated from a Gaussian smearing of 0.2 eV. Each energy had a search for lower electronic states. rev-vdW-DF2's also tested for a magnet, and the other methods have spin only where it found one. Wavenumbers are with the slab held still, so by the reduced mass the stretch of a bond to one of its atoms is too low, by up to about half where that atom is much the lighter. Reactants and products are each at their lowest found, and apart, from runs that aren't among those timed here. Atoms count as bonded within 1.22 times the sum of their covalent radii plus 0.1 Å, and hollows of different stacking aren't told apart.", "search": "The learned potential PET-MAD began 32 scans, and refined the lowest, which it also tried at 24 other places. Another learned potential climbed from 32 copies of the lowest tops. A second search began from a low pose of Co(CH3C(O)CHC(CH2)O)(acac)* that DFT had relaxed. DFT tried 3 of the lowest paths, and a lower one may exist. Moves between sites and conformers are taken to be faster than the step. One calculator jumped between all these structures, which is the likely cause of any warning on its trajectory's energy.", "known_errors": ["Against 15 barriers of small molecules on Ru, Rh, Ir and NiAl, derived from measurements (three are those of functionals that match molecular beams, one of them RPBE), the mean absolute error was 0.41 eV (46% of the mean size) in rev-vdW-DF2, 0.50 (55%) in r²SCAN+rVV10, 0.35 (39%) in optB88-vdW and 0.16 (18%) in RPBE. On average rev-vdW-DF2 put the 7 from the gas 0.56 eV (77%) too low, the 5 splittings on the surface 0.29 eV (31%) too low and the 3 recombinations 0.28 eV (22%) too high. In rev-vdW-DF2, 29 differences between them of over 0.2 eV (0.87 on average) were 58% off, and 86% had the right sign. So rev-vdW-DF2 missed our pass mark (0.2 eV and 25%, with differences under 50% off and 85% right in sign). RPBE met it. Trends between faces are barely tested. No measured case had a halogen, a precursor or a large ligand, or was on Mo or a silicide.", "In all 26 whole reactions that were checked against tabulated enthalpies (of metal halides, carbonyls and RuO₄), all four methods put the way from the gaseous precursor to the film too far uphill, by a mean 1.6 to 1.9 eV a molecule (47% to 57% of the mean size). Their spread doesn't show this error, and how it's shared among the steps is unknown.", "A random 162 steps were searched again on PET-MAD alone, about three times as hard and from another seed. In rev-vdW-DF2 its top was over 0.1 eV lower (about 14% of a typical barrier) in 24, and that much higher in 11. Only 10 of the lower ones were converged saddles that lead to the products, and those were at most 0.5 eV lower.", "As a test of the program alone, VASP made r²SCAN+rVV10 single points on the same structures for 1099 steps of smaller fragments without spin. Its barriers differed from our DFT code's by a mean 0.004 eV (0.6% of their mean size), and by at most 0.03."], "outcome": "The top is a saddle that was converged on DFT's forces, with a negative curvature along its mode. DFT relaxations from its two sides gave the structures before and after it. Those could stop at 0.05 eV/Å, so either may be a shelf and no true minimum.", "top_above_the_reactants_eV": {"rev-vdW-DF2": 0.05, "r²SCAN+rVV10": 0.16, "optB88-vdW": 0.0, "RPBE": -0.11, "range": "0.27 eV, of values near zero (0.16 eV without RPBE)"}, "reaction_energy_eV": {"rev-vdW-DF2": -0.84, "r²SCAN+rVV10": -0.82, "optB88-vdW": -0.74, "RPBE": -1.0, "range": "0.26 eV, 31% of their mean size (0.10 eV without RPBE)", "signs": "agree"}, "rates": {"about": "By transition-state theory, at kT/h over the highest in free energy of the top and the two sides, with no tunnelling, diffusion or count of equivalent paths. Where two fragments meet, a constant is per site, and is to be multiplied by both coverages. The adsorbate's atoms vibrate harmonically on a rigid slab, with imaginary modes and those under 50 cm⁻¹ raised to that, which understates the entropy of what is loosely bound.", "°C": [200, 300, 400], "forward": {"rev-vdW-DF2_zero_point_change_to_the_top_eV": 0.0, "rev-vdW-DF2_prefactor_over_the_top_at_300_°C_per_s": "1.7e+12", "log10_rate_constant_per_s": {"rev-vdW-DF2": [11.7, 11.8, 11.9], "r²SCAN+rVV10": [10.5, 10.8, 11.0], "optB88-vdW": [12.2, 12.2, 12.2], "RPBE": [13.0, 13.1, 13.0], "range": [2.5, 2.3, 2.0], "range_without_RPBE": [1.7, 1.4, 1.2]}}, "backward": {"rev-vdW-DF2_zero_point_change_to_the_top_eV": -0.02, "rev-vdW-DF2_prefactor_over_the_top_at_300_°C_per_s": "2.1e+13", "log10_rate_constant_per_s": {"rev-vdW-DF2": [4.0, 5.7, 6.9], "r²SCAN+rVV10": [3.0, 4.9, 6.1], "optB88-vdW": [5.6, 7.0, 8.0], "RPBE": [3.5, 5.5, 6.8], "range": [2.6, 2.1, 1.9], "range_without_RPBE": [2.6, 2.1, 1.9]}}}, "in_rev-vdW-DF2": {"apart": {"Co(CH3C(O)CHC(CH2)O)(acac)*": "Co to 3 Co and 4 Si; C to 1 Si; O to 1 Co and 1 Si; O to 1 Si (×2)", "Co(acac)*": "Co to 3 Co and 4 Si; C to 1 Si; O to 1 Si", "CH3C(O)CHC(CH2)O*": "C to 1 Si; O to 1 Co and 1 Si; O to 1 Si"}, "along_the_path": {"before": {"eV_against_the_top_on_the_structures_mesh": -0.03, "parting_Co1–O14_Å": 2.08, "bonded": "Co to 3 Co and 4 Si; C to 1 Si; O to 1 Co and 1 Si; O to 1 Si (×2)"}, "top": {"eV_against_the_top_on_the_structures_mesh": 0.0, "parting_Co1–O14_Å": 2.44, "bonded": "Co to 3 Co and 4 Si; C to 1 Si; O to 1 Co and 1 Si; O to 1 Si (×2)"}, "after": {"eV_against_the_top_on_the_structures_mesh": -0.02, "parting_Co1–O14_Å": 2.79, "bonded": "Co to 3 Co and 4 Si; C to 1 Si; O to 1 Co and 1 Si; O to 1 Si (×2)"}}, "at_the_top": {"bonds_to_the_slab_Å": {"Co1–Si(s)": [2.23, 2.28, 2.32, 2.34], "Co1–Co(s)": [2.39, 2.63, 2.67], "C2–Si(s)": [1.99], "O6–Si(s)": [1.79], "O6–Co(s)": [2.06], "O14–Si(s)": [1.83], "O20–Si(s)": [1.77]}, "own_bonds_Å": {"C2–C5": 1.45, "C5–O6": 1.35, "C5–C7": 1.39, "C7–C9": 1.4, "C9–C10": 1.49, "C9–O14": 1.31, "C15–C19": 1.49, "C19–O20": 1.32, "C19–C21": 1.38, "C21–C23": 1.43, "C23–C24": 1.51, "Co1–O28": 1.95, "C23–O28": 1.27}, "bader_charge_e": -2.44, "bader_charges_e": {"Co1": 0.02, "C2": -0.5, "C5": 0.55, "O6": -1.31, "C7": -0.01, "C9": 0.67, "C10": 0.03, "O14": -1.27, "C15": 0.01, "C19": 0.65, "O20": -1.32, "C21": -0.04, "C23": 0.81, "C24": 0.0, "O28": -1.14}, "work_function_eV": {"clean": 5.15, "with_it": 3.74}, "d_band_centre_of_the_bonded_atoms_when_clean_eV": -1.25, "largest_move_of_a_slab_atom_Å": 0.7, "wavenumbers_cm-1": "36 48 54 75 78 92 103 125 132 138 146 161 175 183 189 194 219 231 238 252 266 293 304 381 389 407 450 481 493 544 545 558 597 640 646 691 749 790 793 910 914 924 929 988 991 1001 1003 1007 1008 1008 1041 1137 1172 1224 1256 1295 1334 1338 1347 1349 1364 1392 1405 1411 1412 1417 1426 1454 1476 1520 1549 2914 2927 2932 2934 2977 2990 2994 3038 3039 3044 3051 3099 3120", "structure_Å": "Co1 0.00 0.00 0.77; C2 -1.64 5.73 1.90; H3 -1.11 6.42 2.57; H4 -2.73 5.91 1.92; C5 -1.33 4.33 2.11; O6 -1.95 3.51 1.24; C7 -0.44 3.81 3.04; H8 0.06 4.51 3.72; C9 -0.26 2.44 3.21; C10 0.63 1.85 4.25; H11 1.52 1.43 3.74; H12 0.95 2.60 4.98; H13 0.12 1.01 4.75; O14 -0.86 1.58 2.42; C15 -2.49 -3.93 3.33; H16 -3.33 -3.40 3.80; H17 -2.04 -4.64 4.04; H18 -2.91 -4.49 2.47; C19 -1.50 -2.94 2.82; O20 -2.01 -2.01 2.03; C21 -0.16 -2.98 3.17; H22 0.15 -3.84 3.77; C23 0.80 -1.95 3.00; C24 2.17 -2.13 3.60; H25 2.26 -3.05 4.19; H26 2.91 -2.16 2.78; H27 2.43 -1.26 4.22; O28 0.60 -0.83 2.42; Si(s) -0.21 0.24 -1.54; Co(s) 0.84 -1.66 -0.73; Co(s) -2.30 0.38 -0.53; Co(s) 0.76 2.13 -0.58; Si(s) 2.08 0.33 0.05; Si(s) -1.54 -1.64 0.37; Si(s) -1.21 1.98 0.66; Si(s) -1.26 6.07 -0.03; Co(s) -2.43 4.10 -0.68"}}, "notes": ["Whatever has over nine atoms other than H is in a wider cell than the rest. Each energy is taken against its own cell's clean slab.", "In RPBE the top lies below the reactants or the products, so the barrier is only the rise to the higher of those."], "doubts": ["Some of these results are doubtful; see the notes after them."], "notes_on_the_results": {"doubts": ["On a rigid slab the saddle has no imaginary mode, so its lowest one is left out of the rates."]}, "run_times": ["a search for a fragment's poses with the learned potential PET-MAD (172 atoms): 2,965 s on 16 vCPUs (AMD EPYC).", "a search for a step's saddles with the learned potential PET-MAD, 2 runs (172 atoms): 5,601 to 5,769 s each on 16 vCPUs (AMD EPYC, Intel Xeon).", "rev-vdW-DF2 search for a saddle and its ends in our DFT code, with the learned potential PET-MAD choosing the steps, 4 runs (172 atoms): 1,088 to 3,479 s each on 16 vCPUs (AMD EPYC, Intel Xeon).", "rev-vdW-DF2 relaxation of a slab in our DFT code (144 atoms): 66 s on 16 vCPUs (AMD EPYC).", "rev-vdW-DF2 single point on a slab in our DFT code, with a search for lower electronic states, 3 runs (144 to 172 atoms): 41 to 1,719 s each on 16 vCPUs (AMD EPYC, Intel Xeon).", "r²SCAN+rVV10 single point on a slab in our DFT code, with a search for lower electronic states, 2 runs (144 to 172 atoms): 256 to 346 s each on 16 vCPUs (AMD EPYC).", "optB88-vdW single point on a slab in our DFT code, with a search for lower electronic states, 2 runs (144 to 172 atoms): 76 to 118 s each on 16 vCPUs (AMD EPYC).", "RPBE single point on a slab in our DFT code, with a search for lower electronic states, 2 runs (144 to 172 atoms): 65 to 93 s each on 16 vCPUs (AMD EPYC).", "searches for saddles and their ends with a learned potential, and not DFT (172 atoms): 23 s on one shared H100.", "rev-vdW-DF2 force constants of an adsorbate by finite differences in our DFT code, 5 runs (172 atoms): 1,263 to 3,018 s each on 16 vCPUs (AMD EPYC, Intel Xeon)."]}